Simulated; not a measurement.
{"formula": "PdF2", "space_group": "Pa-3", "property": "surface energy and band edges", "of": {"face": "(1 0 0)", "termination": "F, with Pd at 0.81 Å beneath it as cut"}, "method": {"name": "r²SCAN on a slab, with HSE06 for the band edges that are marked so", "program": "dft", "known_error": "Magnets with a gap are untested, and on ten faces of other crystals ionisation energies were on average 0.8 eV too low in r²SCAN and 0.4 eV off in HSE06, and up to 1.7 and 1.1 too low."}, "notes": ["The slab was started in the crystal's magnetic order, and no other was tried at the face.", "The band edges are the crystal's own, and leave out the face's states in the gap.", "The moments are sizes, for each element's outermost atoms, however deep those lie. Each is within a sphere whose radius is about 0.4 of its atom's shortest bond, so a change in that bond at the face changes the value by that alone.", "The cut breaks 13.9 Pd–F (2.18 Å) bonds per nm², for the two new faces together.", "The slab's atoms weren't shaken in DFT, so any distortion that orders the orbitals at the face may have been missed. In our tests with a U on six faces whose ions have a choice of orbitals, shaking lowered two surface energies, by 12 and 23%.", "The slab is bare and stoichiometric. A learned potential (PET-OMat) chose its cut and starting positions, from which r²SCAN relaxed it, with its middle held. A reconstruction may have been missed.", "The remaining notes are on the crystal's structure and ground state.", "The measured crystal that matches it was made under high pressure, and may be only metastable at normal pressure.", "r²SCAN can choose the wrong magnetic order, or give one to a crystal that really has none."], "caution": "Some of these results are doubtful; see the notes after them.", "structure": {"cell": {"a": 5.331}, "sites": [["Pd", "4a", 0, 0, 0], ["F", "8c", 0.3432, 0.3432, 0.3432]], "relaxed_in": "r²SCAN", "starting_structure": "a measured one from the Crystallography Open Database", "slab": {"atoms": 36, "thickness_A": 15.8, "surface_cell": {"a": 5.3, "b": 5.43, "gamma": 90.0}}}, "values": {"surface_energy_J_per_m2": 0.83, "ionisation_energy_eV": 6.5, "electron_affinity_eV": 5.28, "ionisation_energy_hse06_eV": 7.53, "electron_affinity_hse06_eV": 4.51, "gap_at_face_eV": 0.34, "empty_surface_states_below_conduction_bottom_eV": 0.88, "tensile_surface_stress_averaged_over_directions_N_per_m": 1.7, "outer_atoms_move_out_from_slab_middle_A": {"F": -0.07}, "moment_within_spheres_of_topmost_atoms_μB": {"Pd": 0.01}, "their_moment_within_spheres_in_the_crystal_μB": {"Pd": 1.36}}, "ground_state": {"method": "r²SCAN", "program": "dft", "energy_above_hull_meV_per_atom": 0, "magnetic_order": "antiferromagnetic"}, "notes_on_the_results": {"notes": ["The surface stress isn't converged with thickness: a thinner slab gives 2.8 N/m.", "The remaining notes are on the crystal's structure and ground state.", "In its magnetic order, a distortion strains the crystal by up to 1.8% and shifts atoms by up to 0.03 Å, which is averaged out in the structure that is given.", "Without a U, the gap in r²SCAN of a compound with moments on an open d shell can be several times too narrow."]}, "run_times": {"this_property": ["The learned potential PET-OMat, first guess at the structure, which DFT may not use (12 atoms): 10 s on 4 vCPUs (AMD EPYC).", "The learned potential PET-OMat, screening and relaxations of candidate slabs, 3 runs (at most 96 atoms): from 74 s (1 face) to 4.5 min (9 faces) on 16 vCPUs (AMD EPYC), summing to 8.6 min.", "r²SCAN single point, 12 runs (spin-polarised): from 10 s (12 atoms, 176 k-points) to 5.9 min (60 atoms, 88 k-points, cell with vacuum) on 16 vCPUs, summing to 17 min.", "r²SCAN single point, 3 runs (spin-polarised): from 11 s (12 atoms, 84 k-points) to 48 s (24 atoms, 12 k-points, cell with vacuum) on 4 vCPUs, summing to 84 s.", "r²SCAN relaxation in a fixed cell, 5 runs (spin-polarised, cell with vacuum): from 62 s (48 atoms, 9 k-points, 7 steps) to 2.4 min (60 atoms, 15 k-points, 7 steps) on 16 vCPUs (AMD EPYC), summing to 8.1 min.", "r²SCAN single point (12 atoms, 216 k-points, spin-polarised): 65 s on 4 vCPUs (Intel Xeon).", "r²SCAN single point with band energies, 3 runs (spin-polarised, cell with vacuum): from 1.7 min (36 atoms, 36 k-points, bands at 28 k-points) to 4.7 min (60 atoms, 24 k-points, bands at 29 k-points) on 16 vCPUs, summing to 11 min.", "r²SCAN single point with band energies (12 atoms, 54 k-points, bands at 1 k-point, spin-polarised): 7 s on 4 vCPUs (AMD EPYC).", "HSE06 single point with band energies (12 atoms, 54 k-points, bands at 3 k-points, spin-polarised): 31 s on 16 vCPUs (AMD EPYC).", "HSE06 single point, 3 runs (spin-polarised, cell with vacuum): from 96 s (24 atoms, 12 k-points) to 4.7 min (48 atoms, 9 k-points) on 16 vCPUs (AMD EPYC), summing to 9.6 min.", "r²SCAN relaxation in a fixed cell (24 atoms, 12 k-points, spin-polarised, cell with vacuum, 6 steps): 5.1 min on 4 vCPUs (Intel Xeon).", "Together these used 15 vCPU-hours.", "These runs were for 3 cuts of its faces together."]}}